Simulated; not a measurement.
{"fragment": "CH2CHI", "formula": "C2H3I", "face": "Ir(111)", "about": "Part of a network of reactions for the thermal atomic layer deposition of Ir on itself. The slab was cut from the crystal at rev-vdW-DF2's lattice (a = 3.859 Å), and is 11.1 Å thick, with its lowest 67% of atoms held. In rev-vdW-DF2's tests of this slab with Cl, CO and an adatom, a finer k-mesh than the energies' moved an energy of adsorption by up to 0.02 eV (1.0%), a wider cell (where the site was the same) by 0.05 eV (2.3%), and more held layers by 0.06 eV (2.9%), where the percentages are of those energies' mean size.", "method": "Plane-wave PAW DFT. rev-vdW-DF2 made the structures and vibrations, from starts that learned potentials proposed, and r²SCAN+rVV10, optB88-vdW and RPBE are single points on those structures. optB88-vdW is close kin to rev-vdW-DF2, so their agreement shows little, and RPBE has no dispersion, so it binds large fragments too weakly. A star marks what is adsorbed. Each fragment is alone in its cell on a clean face, where a film that grows is crowded and rough. Energies are electronic, with no zero-point energy unless they say so. The slab is Ir96, with its lowest 64 atoms held, in a cell of 1.03 nm² by 27.5 Å, with a dipole correction. Its k-mesh is 2×2 shifted for structures and 3×3 shifted for energies, which are extrapolated from a Gaussian smearing of 0.2 eV. Each energy had a search for lower electronic states. rev-vdW-DF2's also tested for a magnet, and the other methods have spin only where it found one. Free molecules and solids were relaxed in rev-vdW-DF2 too, in cells and meshes of their own, and each method has one cutoff for them and the slab. Atoms count as bonded within 1.22 times the sum of their covalent radii plus 0.1 Å, and hollows of different stacking aren't told apart. Wavenumbers are with the slab held still, so by the reduced mass the stretch of a bond to one of its atoms is too low, by up to about half where that atom is much the lighter.", "search": "The learned potential PET-MAD relaxed 112 starts, which were made by docking it at random sites. It then tried 64 changes to the lowest. Another learned potential relaxed 144 more starts. DFT relaxed 5 of the proposed structures.", "known_errors": ["Against 9 binding energies of H, O and small molecules on Ru, Rh and Ir, derived from measurements, the mean absolute error was 0.33 eV (29% of the mean size) in rev-vdW-DF2, 0.49 (43%) in r²SCAN+rVV10, 0.33 (29%) in optB88-vdW and 0.29 (25%) in RPBE. In rev-vdW-DF2, all of them were too strong. RPBE's error is mostly that of NH₃ and two alkanes, which it binds too weakly or not at all. In rev-vdW-DF2, 7 differences between them of over 0.2 eV (0.61 on average) were 25% off, and 100% had the right sign. So rev-vdW-DF2 missed our pass mark (0.2 eV and 25%, with differences under 50% off and 85% right in sign). Trends between faces are barely tested. No measured case had a halogen, a precursor or a large ligand, or was on Mo or a compound.", "A random 75 early fragments were searched again, about three times as hard and from another seed. In rev-vdW-DF2 that found a state over 0.1 eV lower (3% of a mean formation energy) in 6 of them, by at most 0.8 eV. The larger ones among them had had about 50 to 65 starts on PET-MAD, where later ones have 112."], "first_starts_that_became_something_else_on_PET-MAD": {"CH2CH* + I*": 88}, "adsorption_energy_eV": {"reaction": "CH2CHI(g) → CH2CHI*", "rev-vdW-DF2": -1.89, "r²SCAN+rVV10": -2.24, "optB88-vdW": -1.81, "RPBE": -0.68, "range": "1.56 eV, 94% of their mean size (0.43 eV without RPBE)", "signs": "agree"}, "formation_energy_eV": {"reaction": "2 CH4(g) + HI(g) → CH2CHI* + 3 H2(g)", "rev-vdW-DF2": 0.98, "r²SCAN+rVV10": 0.96, "optB88-vdW": 1.0, "RPBE": 2.36, "range": "1.40 eV, 106% of their mean size (0.04 eV without RPBE)", "signs": "agree"}, "desorption": {"about": "Whole, by detailed balance with an ideal gas, assuming that every collision sticks with no barrier, on 15 sites a nm². It may react sooner. The adsorbate's atoms vibrate harmonically on a rigid slab, with imaginary modes and those under 50 cm⁻¹ raised to that, which understates the entropy of what is loosely bound.", "°C": [200, 300, 400], "rev-vdW-DF2_zero_point_change_on_adsorbing_eV": 0.04, "free_energy_of_adsorption_at_10_Pa_eV": {"rev-vdW-DF2": [-0.5, -0.22, 0.05], "r²SCAN+rVV10": [-0.85, -0.57, -0.3], "optB88-vdW": [-0.43, -0.15, 0.13], "RPBE": [0.7, 0.98, 1.26]}, "log10_rate_constant_per_s": {"rev-vdW-DF2": [-1.5, 1.8, 4.1], "r²SCAN+rVV10": [-5.3, -1.3, 1.5], "optB88-vdW": [-0.7, 2.5, 4.7], "RPBE": [11.3, 12.4, 13.1], "range": [16.6, 13.7, 11.6], "range_without_RPBE": [4.6, 3.8, 3.2]}}, "in_rev-vdW-DF2": {"bonded": "C to 1 Ir (×2); I to 1 Ir", "bonds_to_the_slab_Å": {"C1–Ir(s)": [2.18], "C4–Ir(s)": [2.07], "I6–Ir(s)": [2.66]}, "own_bonds_Å": {"C1–H2": 1.09, "C1–H3": 1.1, "C1–C4": 1.42, "C4–H5": 1.09, "C4–I6": 2.2}, "bader_charge_e": 0.12, "bader_charges_e": {"C1": -0.08, "H2": 0.06, "H3": 0.06, "C4": -0.25, "H5": 0.09, "I6": 0.24}, "work_function_eV": {"clean": 5.75, "with_it": 4.72}, "d_band_centre_of_the_bonded_atoms_when_clean_eV": -2.13, "largest_move_of_a_slab_atom_Å": 0.31, "wavenumbers_cm-1": "29 76 110 118 255 385 415 497 759 859 945 968 1138 1194 1409 2993 3062 3078", "poses_and_their_eV_above_it_on_the_structures_mesh": [["C to 1 Ir (×2); I to 3 Ir", -0.01], ["C to 1 Ir (×2); I to 1 Ir", 0.0], ["C to 1 Ir (×2); I to 1 Ir", 0.02]], "structure_Å": "C1 0.00 0.00 2.32; H2 0.34 1.01 2.57; H3 -1.04 -0.21 2.61; C4 0.92 -1.09 2.29; H5 0.69 -2.09 2.66; I6 3.04 -0.70 2.70; Ir(s) 0.54 -0.64 0.30; Ir(s) 3.32 -0.63 0.06"}, "doubts": ["Some of these results are doubtful; see the notes after them."], "notes_on_the_results": {"doubts": ["In DFT 2 of its 5 starts didn't stay whole, and the lowest of those became CH2CH* + I*, so this minimum may be a high and short-lived one, whose energy is no guide to how strongly the face binds it."]}, "run_times": ["a search for a fragment's poses with the learned potential PET-MAD (102 atoms): 868 s on 16 vCPUs (AMD EPYC).", "relaxations with a learned potential, and not DFT (102 atoms): 27 s on one shared H100.", "rev-vdW-DF2 relaxation of a slab, 6 runs (96 to 102 atoms): 58 to 439 s each on 16 vCPUs (AMD EPYC).", "rev-vdW-DF2 single point on a slab, with a search for lower electronic states, 4 runs (96 to 102 atoms): 30 to 771 s each on 16 vCPUs (AMD EPYC).", "r²SCAN+rVV10 single point on a slab, with a search for lower electronic states, 2 runs (96 to 102 atoms): 206 to 390 s each on 16 vCPUs (AMD EPYC).", "optB88-vdW single point on a slab, with a search for lower electronic states, 2 runs (96 to 102 atoms): 52 to 180 s each on 16 vCPUs (AMD EPYC).", "RPBE single point on a slab, with a search for lower electronic states, 2 runs (96 to 102 atoms): 39 to 103 s each on 16 vCPUs (AMD EPYC).", "rev-vdW-DF2 force constants of an adsorbate by finite differences in the DFT code (102 atoms): 1,426 s on 16 vCPUs (AMD EPYC)."]}